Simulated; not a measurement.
{"formula": "Cs2RbPuCl6", "space_group": "P2_1/c", "property": "effective masses", "method": {"name": "r²SCAN+rVV10 without spin–orbit coupling or phonons, as the bare bands' conductivity masses, averaged over each edge's carriers at 300 K", "program": "The DFT code and BoltzTraP2 26.3.1"}, "notes": ["A carrier's mass is the harmonic mean over directions.", "The distance to the next band is the least at one k-point, among the states within 0.1 eV of the edge.", "A density-of-states mass is that of one band with both spins which would hold as many carriers.", "The moments are held in their order, which a real crystal may have lost at 300 K. Another order, even of nearly the same energy, can halve or double a heavy mass.", "Values are capped at 50 mₑ. A heavier mass is only rough, and the interpolation's noise can make it far too light.", "In reality an actinide's 5f bands are much changed by spin–orbit coupling and by correlation, which are left out, so the figures for any edge that is made of them are only a rough guide.", "Coordinates of k are in the reciprocal axes of the conventional cell.", "The remaining notes are on the crystal's structure and ground state.", "A partly filled 5f shell has several states in r²SCAN, and a calculation can end in one that is up to 0.1 eV per atom above the lowest, with another gap and another ranking of the magnetic orders.", "r²SCAN puts the filled 5f levels of plutonium too high and the empty ones too low, so the real gap may be much wider than r²SCAN's, as it was by 1.5 to 2 eV in our tests of three dioxides.", "With spin–orbit coupling a gap in r²SCAN+rVV10 is usually too narrow, so it needn't be nearer the real one than the gap without.", "r²SCAN+rVV10 can choose the wrong magnetic order, or give one to a crystal that really has none."], "caution": "Some of these results are doubtful; see the notes after them.", "structure": {"cell": {"a": 7.632, "b": 8.347, "c": 13.798, "beta": 124.23}, "sites": [["Cs", "4e", 0.2787, 0.0723, 0.7515], ["Rb", "2a", 0, 0, 0], ["Pu", "2d", 0.5, 0, 0.5], ["Cl", "4e", 0.1818, 0.0264, 0.268], ["Cl", "4e", 0.2464, 0.6721, 0.0409], ["Cl", "4e", 0.38, 0.2206, 0.0476]], "relaxed_in": "r²SCAN+rVV10", "starting_structure": "a calculated one from the Alexandria database"}, "values": {"electron_mass_mₑ": "over 50", "electron_masses_by_direction_mₑ": {"along b": "over 50", "at 4° from a": "over 50", "at 4° from the normal to the ab plane": "over 50"}, "electron_density_of_states_mass_mₑ": 19, "effective_density_of_conduction_states_at_300_K_per_cm3": 2.1e+21, "conduction_bottom_at": "zone-boundary point k = (0, 0.5, 0.5)", "distance_to_the_next_conduction_band_of_its_spin_eV": 0.0, "distance_to_the_conduction_bottom_of_the_other_spin_eV": 1.64, "hole_mass_mₑ": "over 50", "hole_masses_by_direction_mₑ": {"at 20° from the normal to the ab plane": "over 50", "along b": "over 50", "at 17° from [10−1]": "over 50"}, "hole_density_of_states_mass_mₑ": 22, "effective_density_of_valence_states_at_300_K_per_cm3": 2.6e+21, "valence_top_at": "Γ", "distance_to_the_next_valence_band_of_its_spin_eV": 0.0, "distance_to_the_valence_top_of_the_other_spin_eV": 2.71}, "ground_state": {"method": "r²SCAN+rVV10", "program": "dft", "energy_above_hull_meV_per_atom": 23, "magnetic_order": "ferromagnetic", "kind_of_order_is_decided_in_this_method": false}, "notes_on_the_results": {"notes": ["Electrons, whose edge lies at the zone-boundary point k = (0, 0.5, 0.5): 79 mₑ along b, 170 at 4° from a and 930 at 4° from the normal to the ab plane, with a harmonic mean of 150. Their density-of-states mass, that of one band with both spins which would hold as many carriers as all their valleys do, is 18.9 mₑ. Two bands of one spin meet at the edge, to within 5 meV. The other spin's edge lies about 1.64 eV higher.", "The valence band comes within 0.02 eV of its top at the zone-boundary point k = (0, 0.5, 0.5) too.", "Holes, whose edge lies at Γ: 15000 mₑ at 20° from the normal to the ab plane, 25000 along b and 46000 at 17° from [10−1], with a harmonic mean of 23000. Their band comes within 0.02 eV of that edge at the zone-boundary point k = (0, 0.5, 0.5), where the gap counts as direct. Their density-of-states mass, that of one band with both spins which would hold as many carriers as all their valleys do, is 21.8 mₑ. Two bands of one spin meet at the edge, to within 5 meV. The other spin's edge lies about 2.71 eV lower.", "The gap of these bands, 1.15 eV, is well under HSE06's, 3.75, so their edges may be other states than the real ones, or have other shapes.", "A check of the slopes at some points suggests that the interpolation makes the electrons about 10% too heavy.", "The remaining notes are on the crystal's structure and ground state.", "The ground state's moments on plutonium are the spins alone, without the orbital moments that spin–orbit coupling brings. The real moments on plutonium, and their order, may be quite different, or they may vanish.", "The magnetic order is undecided, since the lowest states are too close to rank with confidence."], "on_the_method": {"known_error": "We have no test on magnets or on bands as narrow as its electrons' and holes', whose masses depend strongly on the functional, and whose real carriers often hop as small polarons."}}, "run_times": {"this_property": ["r²SCAN+rVV10 single point with band energies, 4 runs (20 atoms, 64 k-points, spin-polarised): from 1.9 min (bands at 25 k-points) to 8.2 min (bands at 320 k-points) on 16 vCPUs, summing to 21 min.", "BoltzTraP2, band interpolation and Boltzmann transport (20 atoms, 10 bands, 25 irreducible k-points): 3 s on 4 vCPUs (Intel Xeon).", "Together these used 5.7 vCPU-hours."]}}